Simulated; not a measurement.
{"formula": "KRu4O8", "space_group": "I4/m", "property": "band gap", "method": {"name": "HSE06, without phonons or spin–orbit coupling", "program": "dft", "known_error": "In our tests HSE06 left no gap in two magnets that are measured to have one of about 1 eV or more."}, "notes": ["The calculation keeps the crystal's symmetry, so it could miss a gap that needs orbitals or charges to order, or atoms to pair.", "Spin–orbit coupling, which is left out, can open a gap in a partly filled 4d or 5d shell.", "An atomic sphere holds only a third to three quarters of a 4d or 5d ion's spin.", "The remaining notes are on the crystal's structure and ground state.", "Without a U, r²SCAN can turn an insulating oxide or halide with moments into a metal.", "r²SCAN can give a metal moments that are too large, or that the real one lacks, and can choose the wrong order."], "caution": "The crystal's structure or ground state is in some doubt; see the notes after the results.", "values": {"band_gap_eV": 0.0, "sizes_of_the_largest_moments_within_atomic_spheres_μB": {"Ru": 0.97}}, "structure": {"cell": {"a": 9.868, "c": 3.157}, "sites": [["K", "2a", 0, 0, 0], ["Ru", "8h", 0.1479, 0.331, 0], ["O", "8h", 0.0457, 0.6593, 0], ["O", "8h", 0.3017, 0.6497, 0]], "relaxed_in": "r²SCAN", "starting_structure": "a measured one from the Crystallography Open Database"}, "ground_state": {"method": "r²SCAN", "program": "dft", "energy_above_hull_meV_per_atom": 0, "band_gap_eV": 0.0, "magnetic_order": "antiferromagnetic"}, "notes_on_the_results": {"notes": ["The remaining notes are on the crystal's structure and ground state.", "A non-collinear magnetic order, of which none was calculated, is likely to be lower.", "The ground state leaves out spin–orbit coupling, which is strong on Ru, and can change or remove the moments, and with them the order and any gap."]}, "run_times": {"this_property": ["HSE06 single point with band energies, 2 runs (13 atoms, 135 k-points, spin-polarised): 13 min (bands at 10 k-points) and 13 min (bands at 8 k-points) on 16 vCPUs (AMD EPYC).", "PBEsol+U single point, 7 runs (13 atoms, 24 k-points, spin-polarised): 8 to 12 s each on 4 vCPUs (AMD EPYC), summing to 72 s.", "PBEsol+U search for the lowest filling of the orbitals (13 atoms, 24 k-points, spin-polarised, light settings): 55 s on 4 vCPUs (AMD EPYC).", "Together these used 7.2 vCPU-hours."]}}